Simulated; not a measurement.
{"formula": "Na3CdIn3Br8", "space_group": "R-3m", "property": "refractive index and optical absorption", "method": {"name": "r²SCAN+rVV10 by independent particles, moved to HSE06's gap, without excitons, local fields, phonons or spin–orbit coupling", "program": "dft", "known_error": "In our tests on 54 crystals with direct gaps over 1.2 eV, it missed the refractive index measured below the gap by 3% on average, while Abbe numbers were about a quarter too high, and absorption near the edge was often only half the measured."}, "notes": ["The onsets share the error of HSE06's gap. In our tests on 31 oxides and halides of Zn, Cd, Ga, In, Ge, Sn or Sb, HSE06's gap was nearly always narrower than the measured one, by 0.55 eV on average.", "Coordinates of k are in the reciprocal axes of the conventional cell.", "The remaining notes are on the crystal's structure and ground state.", "The gap of a halide in r²SCAN+rVV10 is typically 25 to 35% too narrow, by our tests."], "structure": {"cell": {"a": 8.416, "c": 23.102}, "sites": [["Na", "9d", 0.5, 0, 0.5], ["Cd", "3b", 0, 0, 0.5], ["In", "9e", 0.5, 0, 0], ["Br", "6c", 0, 0, 0.2381], ["Br", "18h", 0.1587, 0.8413, 0.5687]], "relaxed_in": "r²SCAN+rVV10", "starting_structure": "a calculated one from the Alexandria database"}, "values": {"refractive_index_at_long_wavelengths": 2.0, "electronic_permittivity": 3.98, "refractive_index_at_589_nm": 2.09, "refractive_index_at_589_nm_by_polarisation": {"across c": 2.06, "along c": 2.14}, "birefringence_at_long_wavelengths": 0.08, "birefringence_at_589_nm": 0.086, "abbe_number": 15, "onset_of_direct_absorption_at_1_per_μm_eV": 3.6, "onset_above_band_gap_eV": 0.72, "onset_of_direct_absorption_at_10_per_μm_eV": 3.81, "direct_absorption_at_589_nm_per_μm": 0, "efficiency_of_an_ideal_solar_cell_0.5_μm_thick_by_direct_absorption_percent": 0.8}, "ground_state": {"method": "r²SCAN+rVV10", "program": "dft", "energy_above_hull_meV_per_atom": 48, "magnetic_order": "none"}, "notes_on_the_results": {"notes": ["Every transition is moved up by 0.49 eV, which makes the least direct gap 3.43 eV, as in HSE06. The band gap in HSE06 is 2.88 eV, and without phonons nothing is absorbed between the two.", "The transition across r²SCAN+rVV10's least direct gap, at the zone-boundary point k = (0, 0, 1.5), is weak: its Kane energy 2|p|²/m is 0.89 eV, as a mean over polarisations (0.00 across c and 2.7 along c). The first transition at that point whose mean Kane energy is 1 eV or more lies 0.57 eV higher.", "Some polarisation reaches 1 per μm at 3.44 eV, and at 3.75 eV all of them do, a spread of 0.31 eV. By axis, it is first reached at 3.75 eV across c and 3.44 eV along c.", "Up to 10 eV, the mean ε₂, smoothed by 0.1 eV, has peaks of 2.9 at 4.4 eV, 6.8 at 5.7 eV, 4.3 at 7.3 eV and 3.8 at 9.0 eV.", "Sunlight (AM1.5G) offers 2.5 mA/cm² above the band gap of 2.88 eV, of which a film 500 nm thick on a mirror, with no reflection at its front, absorbs 0.4 by direct transitions. With only the radiative loss of a perfect absorber with that gap, a film's efficiency would be 0.8%. With so indirect a gap a real film also absorbs with a phonon's help, as silicon does, and could be far more efficient."]}, "run_times": {"this_property": ["HSE06 single point with band energies (15 atoms, 25 k-points, bands at 3 k-points): 37 s on 16 vCPUs (Intel Xeon).", "r²SCAN+rVV10 single point with independent-particle optics (15 atoms, 50 k-points, 153 bands, k·p interpolation between the k-points): 93 s on 4 vCPUs (Intel Xeon).", "r²SCAN+rVV10 single point with independent-particle optics (15 atoms, 50 k-points, 1 k-point for the optics, 34 empty bands): 36 s on 4 vCPUs (Intel Xeon).", "Together these used 18 vCPU-minutes."]}}